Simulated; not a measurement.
{"formula": "Sc3Ni2Ga3", "space_group": "P-62m", "property": "optical response and colour of a metal", "method": {"name": "r²SCAN", "program": "dft", "known_error": "In our tests on 21 metals, its reflectance near 633 nm missed the measured one by 4 percentage points in the median, but by 19 to 28 in copper, TiN and AuAl₂, and in an earlier test by 38 in VN."}, "notes": ["The spectrum is that of independent particles, without local fields or spin–orbit coupling. The free electrons' damping isn't calculated, but taken as 0.1 eV. The transitions between bands are smeared by 0.1 eV, and their lifetimes, which would smooth peaks and dips, are left out.", "A reflectance is a flat surface's at normal incidence, and the colour is that of its mirror reflection in daylight. They and ε are means over polarisations. The film is free-standing and has that mean ε, and the sunlight is AM1.5G. The sphere is far smaller than the wavelength, and a value for a range is a mean over photon energy.", "The lowest plasmon is taken as the first energy at which ε₁ rises through zero with an ε₂ under 2, or under 5 if that zero is sharp. The strongest peak of energy loss can lie far higher. Over 8 eV ε₁ often grazes zero, so the plasmon can be many eV wide, and another zero could have counted. Its energy hasn't been tested against measurement."], "structure": {"cell": {"a": 6.791, "c": 3.32}, "sites": [["Sc", "3f", 0.413, 0, 0], ["Ni", "2d", "1/3", "2/3", 0.5], ["Ga", "3g", 0.7603, 0, 0.5]], "relaxed_in": "r²SCAN", "starting_structure": "a guess, made by putting other elements into a known structure and scaling its cell"}, "values": {"unscreened_plasma_energy_of_free_electrons_eV": 4.21, "least_unscreened_plasma_energy_over_polarisations_eV": 3.06, "polarisation_of_plasmon_and_onset": "along c", "lowest_plasmon_eV": 14.38, "interband_onset_eV": null, "reflectance_percent": {"450 nm": 50, "550 nm": 51, "633 nm": 58, "650 nm": 60}, "permittivity_at_633_nm": {"ε1": -4.7, "ε2": 16}, "interband_ε2": {"0.5 eV": 70, "0.75 eV": 43, "1 eV": 49, "1.25 eV": 28, "1.5 eV": 28, "2 eV": 16, "3 eV": 13, "5 eV": 7.7}, "plasmonic_quality_−ε1/ε2_at_633_nm": 0.29, "colour_CIELAB": {"L*": 78, "a*": 4, "b*": 3, "C*": 5}, "sunlight_absorbed_by_an_opaque_piece_percent": 38, "daylight_through_a_10_nm_film_percent": 27, "width_of_hyperbolic_range_eV": 0.0, "absorption_of_a_small_sphere_in_water_um2_per_um3": {"400 to 700 nm": 17, "700 to 1350 nm": 4.3}, "mean_interband_ε2_from_800_to_2500_nm": 40}, "ground_state": {"method": "r²SCAN", "program": "dft", "energy_above_hull_meV_per_atom": 77, "magnetic_order": "none"}, "notes_on_the_results": {"notes": ["The free electrons' plasma energy is 4.21 eV (3.1 across c and 5.9 along c). The plasmon is given for light polarised along c, where the crystal conducts best. That polarisation's ε₁ first rises through zero at 2.30 eV, but with an ε₂ of 9.2 that is too damped to count as a plasmon. The lowest zero that is sharp, or has little loss, is the plasmon at 14.38 eV.", "For light polarised along c, the ε₂ of the transitions between bands is already over 1 at 0.3 eV, the lowest energy that is looked at, so no onset is given. A clear window, in which it stays under 1 just above the plasmon, is looked for only where the plasmon lies under 5 eV.", "At 633 nm, depending on the polarisation, it reflects 57% across c and 60% along c, a contrast of 3 points.", "The absorption of a small sphere of it in water has no strong, clear peak between 0.5 and 5 eV, but rises to 70 μm² per μm³ by 5 eV. The sphere's plasmon needs ε₁ near −3.5 and a small ε₂.", "From 2.31 eV to 2.92 eV, ε₁ is negative for one polarisation and positive for another, and that is the widest of several such stretches. But to count as hyperbolic it has to be larger in size than ε₂ in both, and no such range is 0.05 eV wide. Within that stretch it comes nearest at 2.64 eV, where ε is −4.3 + 16i across c and 2.0 + 13i along c."]}, "run_times": {"this_property": ["r²SCAN single point with independent-particle optics (8 atoms, 637 k-points, 122 bands, k·p interpolation between the k-points): 90 s on 4 vCPUs (AMD EPYC)."]}}